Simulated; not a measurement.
{"formula": "WTe2", "space_group": "Pnma", "property": "the optical frequencies, with the atoms that move in each", "method": {"name": "lattice dynamics at Γ, starting from the crystal as relaxed in SCAN", "program": "VASP 6.6.1", "run_in": "SCAN", "as_run": ["VASP calculated the vibrations at Γ from displacements in SCAN, for the relaxed crystal."], "in_general": "The harmonic frequencies at the zone centre of the primitive cell are calculated in the ground state's own method and magnetic order, for a metal or an insulator. They leave out the longitudinal shift, anharmonicity and the rest of the zone, so they can't show that a crystal is stable. Against 15 or more crystals' measurements, r²SCAN's and HSE06's highest frequency was typically 2 or 3% off, more if soft. Our DFT code gives the force constants, or VASP the forces on displaced atoms, from which our own scripts take them. The scripts impose the crystal's symmetry and the acoustic sum rule, and find the modes."}, "notes": ["VASP calculated the vibrations at Γ from displacements in SCAN, for the relaxed crystal."], "caution": "Some of these results are doubtful; see the notes after them.", "values": {"lowest_optical_vibration_at_Γ_in_cm⁻¹": 3, "highest_vibration_at_Γ_without_the_longitudinal_shift_in_cm⁻¹": 242}, "structure": {"cell": {"a": 6.254, "b": 3.46, "c": 14.981}, "sites": [["W", "4c", 0.1771, 0.25, 0.0066], ["Te", "4c", 0.0717, 0.25, 0.4028], ["Te", "4c", 0.4186, 0.25, 0.6383]], "relaxed_in": "SCAN", "starting_structure": "a calculated one from the Materials Project"}, "notes_on_the_results": {"notes": ["Optical vibrations at Γ in cm⁻¹, each with the element that has the largest share of its kinetic energy: 3 (58% Te), 15 (58% Te), 20 (57% Te), 82 (84% Te), 86 (85% Te), 90 (64% Te), 91 (65% Te), 109 (100% Te), 109 (99% Te), 113 (92% Te), 114 (92% Te), 119 (84% Te), 120 (84% Te), 129 (95% Te), 131 (94% Te), 132 (83% Te), 132 (92% Te), 133 (91% Te), 134 (83% Te), 157 (50% Te), 157 (50% Te), 159 (86% Te), 162 (85% Te), 165 (64% W), 165 (64% W), 174 (58% Te), 175 (59% Te), 215 (79% W), 216 (70% W), 219 (75% W), 219 (68% W), 241 (51% W), 242 (51% W).", "The lowest frequency is too near zero to tell whether the crystal would distort, since for such a vibration a real one under 20 cm⁻¹ can't be told from an imaginary one.", "Each element's frequency in cm⁻¹, if one of its atoms moved in every primitive cell, all in step, with the other atoms held, as a root mean square over sites and directions: W 162 and Te 132. That leaves out the forces between an atom and its own copies, the nearest 3.5 Å away, so an atom that moved alone could be far faster. The root mean square of all the frequencies at Γ, with the three acoustic ones as zero, is 143 cm⁻¹."], "on_the_method": {"caveats": ["The lowest frequency is too near zero to tell whether the crystal would distort, since for such a vibration a real one under 20 cm⁻¹ can't be told from an imaginary one."]}}, "run_times": {"this_calculation": ["VASP, SCAN forces in one displaced cell for Γ phonons, 24 runs (12 atoms, 294 k-points): 16 to 69 min each on 16 vCPUs, summing to 16 h."]}}